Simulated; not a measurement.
{"subject": "A step of wet etching: the Ge–O bond of Ge(OH)F₂–OSiH₃, attacked in water by HF, with 3 further water molecules", "context": "The cluster is a free molecule that stands for one site of SiGe's oxide, with no lattice to hold it. The etchant is met in dilute HF. Clusters and etchants are crossed systematically, so this needn't be a workable etch, and one step's rate isn't a film's etch rate.", "cluster_smiles": "[OH][Ge:1]([F])([F])[O:2][SiH3]", "etchant_smiles": "[FH:3]", "numbered_atoms": "1 is the centre, 2 leaves it, and 3 or an atom like it attacks. Protons on N, O, S and halogens are free to move, so the names are of the starting forms.", "total_charge": 0, "method": {"search": "A learned potential (OrbMol-v2), with a correction for the solvent that we fitted to DFT, searched at random for the complexes, intermediates and saddles, with protons passing directly or by way of the other molecules. It kept only paths on which the named etchant breaks the named bond, though a water may bind the centre too, and which leave the cluster's other bonds whole. So an attack by another of the molecules, on another bond or on a capping group may be faster. Most of that search ran on a quicker network that we taught to copy the potential, which then refined the lowest. All structures are closed shells, so no path by way of radicals, or of the solid's own electrons and holes, was searched.", "structures_and_vibrations": "B3LYP-D4 in PySCF, in a C-PCM continuum of water with SMD's radii (but at least 2 Å for metals), then converged the lowest candidates, followed each saddle downhill to both its ends by relaxations in short steps, and gave the vibrations, by differences of its forces. Its basis is def2-SVP on H to F, and def2-TZVP on heavier atoms without the main groups' f functions, with diffuse functions on N, chalcogens and halogens. Every structure, vibration and energy here is from DFT or beyond. ", "energies": "Final energies are single points by PySCF, in the def2-TZVPD basis with density fitting, in SMD's continuum of water at 25 °C, with SMD18's radii for Br and I and at least 2 Å for each metal. Elements past Kr have def2's scalar-relativistic core potentials, and there is no other relativity, no spin–orbit coupling and no counterpoise correction. The second continuum is C-PCM, with 1.2 times the van der Waals radii (1.32 Å for H, and at least 2.4 Å for metals) and no surface tensions. The values in a vacuum are on the same structures. There most ions with two or more negative charges don't bind their last electrons, which only the basis holds in. CCSD(T) is a composite estimate of its basis limit in a vacuum, with ωB97M-V's solvation energy added: Hartree–Fock in quadruple zeta, MP2's correlation extrapolated from triple and quadruple zeta (both by PySCF), and Psi4's DLPNO-CCSD(T) less its local MP2 in triple zeta, with its normal cut-offs, but for a tight one on pairs and looser ones on triples. The bases are jun-cc-pV(n+d)Z for H, B to F and Al to Cl, cc-pwCVnZ for the d block, and aug-cc-pwCVnZ less its highest diffuse shell for the heavier p block, with core potentials from Cu on. The d block's outer cores and the heavier p block's d shells are correlated, and other cores are frozen. On 14 small reactions of ours, the local approximation was 0.014 eV (0.6% of their mean size) from canonical CCSD(T) on average, and at most 0.04 eV (3%), and bound every complex a little too weakly.", "charges_and_bond_orders": "Charges, Wiberg's bond orders (both in intrinsic atomic orbitals) and frontier levels are ωB97M-V's in SMD. Atoms are numbered by their lines in that point's own structure, and angles are in degrees.", "free_energies": "A free energy adds to each method's energy the zero-point and thermal terms of a rigid rotor and harmonic oscillator, with Grimme's free-rotor entropy for soft modes, at 1 mol/L. Each state is the lowest arrangement that was found for it, with no symmetry number or entropy of conformers, so values are for one bond. Changes of conformer and of hydrogen bonds, the moves of protons away from an intermediate's centre or within the reactants' and products' complexes, and a metal's uptake of water are all taken to be fast.", "barriers_and_rates": "The barrier is the largest rise in free energy along the path, from the separate reactants, their complex, or any intermediate that is reached before that rise's top. B3LYP-D4, with estimated thermal terms, judges which minima off the path are so reached. But where such a minimum seemed deep enough to raise the barrier, and its way in lay within about 30 kJ/mol of that top, ωB97M-V at 25 °C settles it for all methods. Every method's barrier is along the path that is lowest by ωB97M-V, which needn't be its own lowest. Rates are Eyring's, with no tunnelling or recrossing. The continuum is that of pure water at 25 °C at every temperature, which is a rough stand-in for a hot or concentrated bath, and its own entropy is counted in the energy. Bringing molecules together costs a gas's entropy here, so a barrier from the separate reactants probably grows too fast with temperature, by roughly 15 kJ/mol in 100 K, and these rates give no reliable activation energy."}, "known_errors": "These calculations missed their check against measurements, in every method. On 31 measured rates of molecules in water, ωB97M-V's barriers are 13 kJ/mol (17%) off on average, which is over a hundredfold in rate. It orders 49 of 53 clearly different pairs of molecules' rates rightly, but its differences are about as far off as the measured ones are large. Against 19 etch rates of Si, Ge and their compounds, each taken as one site's barrier, it's 27 kJ/mol (30%) off, and orders only 16 of 21 clear pairs rightly, so it doesn't predict selectivities. Its 22 activation energies are 30 kJ/mol (51%) too low on average. No molecule tested an oxidation, fluoride's attack on Si, or any bond of Si or Ge but Si–O, and nothing tested HfO₂, ZrO₂, a low-k film or any III–V compound but AlN. In our own tests, three new searches in place of the one, with an earlier and less thorough way of following them up, moved 102 barriers by 4 kJ/mol (6%) on average, 13 of them by over 10, and by at most 26. Converging and vibrating the structures again in a triple-zeta basis on every atom moved 21 smaller cases' barriers by 1.2 kJ/mol (1.4%) on average, and by at most 4. The forces leave out the grid's response. Adding it, on a finer grid, moved 34 structures' free energies by 0.3 kJ/mol on average (0.4% of a typical barrier), and by at most 3.", "separate_reactants": {"about": "The zero of every level is the cluster alone at 1 mol/L, and the etchant together with its waters at 1 mol/L, each in the continuum.", "cluster": {"centre": "Ge2", "centre's_charge": 1.94, "centre's_neighbours": [{"atoms": "Ge2–O5", "group": "O(Si), which leaves", "length_ang": 1.727, "bond_order": 0.81, "charge": -0.97, "hydrogen_bonds_accepted": 0}, {"atoms": "Ge2–O1", "group": "OH", "length_ang": 1.746, "bond_order": 0.84, "charge": -0.84, "hydrogen_bonds_accepted": 0, "angle_from_the_leaving_atom": 112}, {"atoms": "Ge2–F3", "group": "F", "length_ang": 1.743, "bond_order": 0.65, "charge": -0.56, "hydrogen_bonds_accepted": 0, "angle_from_the_leaving_atom": 109}, {"atoms": "Ge2–F4", "group": "F", "length_ang": 1.744, "bond_order": 0.65, "charge": -0.56, "hydrogen_bonds_accepted": 0, "angle_from_the_leaving_atom": 109}], "highest_filled_eV": -11.454, "lowest_empty_eV": 0.32}, "etchant_with_its_waters": {"molecules": "HF + 3 H₂O", "highest_filled_eV": -11.694}}, "mechanism": "associative: the centre takes a new group, and the bond breaks afterwards", "lowest_path_found": [{"point": "saddle 1", "what": "Between the two ends of its descents, Ge2–F7 forms, H15 moves from F7 to O8 and H16 moves from O8 to O9.", "unstable_mode_per_cm": "116i", "that_mode_mostly_changes": ["Ge2–F7", "O8–H15"], "free_energy_at_25_C_kJ_per_mol": {"ωB97M-V": 21.8, "PBE0-D3(BJ)": 24.0, "r²SCAN-D4": 15.3, "LC-ωPBE-D3(BJ)": 26.6, "ωB97M-V in C-PCM": 26.7}, "energy_without_thermal_terms_by_ωB97M-V_kJ_per_mol": -38.5, "centre": "Ge2", "centre's_charge": 1.88, "centre's_neighbours": [{"atoms": "Ge2–O5", "group": "O(Si), which leaves", "length_ang": 1.755, "bond_order": 0.75, "charge": -0.96, "hydrogen_bonds_accepted": 1}, {"atoms": "Ge2–O1", "group": "OH", "length_ang": 1.742, "bond_order": 0.86, "charge": -0.86, "hydrogen_bonds_accepted": 0, "angle_from_the_leaving_atom": 123}, {"atoms": "Ge2–F3", "group": "F", "length_ang": 1.771, "bond_order": 0.6, "charge": -0.59, "hydrogen_bonds_accepted": 0, "angle_from_the_leaving_atom": 100}, {"atoms": "Ge2–F4", "group": "F", "length_ang": 1.747, "bond_order": 0.65, "charge": -0.56, "hydrogen_bonds_accepted": 0, "angle_from_the_leaving_atom": 115}, {"atoms": "Ge2–F7", "group": "FH", "length_ang": 2.432, "bond_order": 0.14, "charge": -0.55, "hydrogen_bonds_accepted": 0, "angle_from_the_leaving_atom": 80}], "other_changing_bonds": [{"atoms": "F7–H15", "length_ang": 1.082, "bond_order": 0.47}, {"atoms": "O8–H15", "length_ang": 1.283, "bond_order": 0.35}]}, {"point": "intermediate 1", "what": "an adduct", "molecules": "GeSiH₄O₂F₃⁻ + H₃O⁺ + 2 H₂O", "free_energy_at_25_C_kJ_per_mol": {"ωB97M-V": -11.9, "PBE0-D3(BJ)": -9.0, "r²SCAN-D4": -22.3, "LC-ωPBE-D3(BJ)": -7.0, "ωB97M-V in C-PCM": -3.5}, "energy_without_thermal_terms_by_ωB97M-V_kJ_per_mol": -84.1, "centre": "Ge2", "centre's_charge": 1.87, "centre's_neighbours": [{"atoms": "Ge2–O5", "group": "O(Si), which leaves", "length_ang": 1.792, "bond_order": 0.69, "charge": -0.97, "hydrogen_bonds_accepted": 1}, {"atoms": "Ge2–O1", "group": "OH", "length_ang": 1.802, "bond_order": 0.71, "charge": -0.82, "hydrogen_bonds_accepted": 1, "angle_from_the_leaving_atom": 121}, {"atoms": "Ge2–F3", "group": "F", "length_ang": 1.834, "bond_order": 0.5, "charge": -0.6, "hydrogen_bonds_accepted": 1, "angle_from_the_leaving_atom": 91}, {"atoms": "Ge2–F4", "group": "F", "length_ang": 1.775, "bond_order": 0.61, "charge": -0.58, "hydrogen_bonds_accepted": 0, "angle_from_the_leaving_atom": 118}, {"atoms": "Ge2–F7", "group": "F", "length_ang": 1.834, "bond_order": 0.51, "charge": -0.62, "hydrogen_bonds_accepted": 0, "angle_from_the_leaving_atom": 92}]}, {"point": "saddle 2", "what": "Between the two ends of its descents, Ge2–O9 forms and H17 moves from O8 to O1.", "unstable_mode_per_cm": "82i", "that_mode_mostly_changes": ["Ge2–O9"], "free_energy_at_25_C_kJ_per_mol": {"ωB97M-V": 1.6, "PBE0-D3(BJ)": 8.3, "r²SCAN-D4": -8.6, "LC-ωPBE-D3(BJ)": 6.6, "ωB97M-V in C-PCM": 4.5}, "energy_without_thermal_terms_by_ωB97M-V_kJ_per_mol": -59.5, "centre": "Ge2", "centre's_charge": 1.85, "centre's_neighbours": [{"atoms": "Ge2–O5", "group": "O(Si), which leaves", "length_ang": 1.78, "bond_order": 0.7, "charge": -0.99, "hydrogen_bonds_accepted": 0}, {"atoms": "Ge2–O1", "group": "OH", "length_ang": 1.825, "bond_order": 0.65, "charge": -0.8, "hydrogen_bonds_accepted": 1, "angle_from_the_leaving_atom": 110}, {"atoms": "Ge2–F3", "group": "F", "length_ang": 1.82, "bond_order": 0.52, "charge": -0.62, "hydrogen_bonds_accepted": 0, "angle_from_the_leaving_atom": 97}, {"atoms": "Ge2–F4", "group": "F", "length_ang": 1.792, "bond_order": 0.58, "charge": -0.59, "hydrogen_bonds_accepted": 0, "angle_from_the_leaving_atom": 106}, {"atoms": "Ge2–F7", "group": "F", "length_ang": 1.818, "bond_order": 0.54, "charge": -0.62, "hydrogen_bonds_accepted": 0, "angle_from_the_leaving_atom": 96}, {"atoms": "Ge2–O9", "group": "OH₂", "length_ang": 2.973, "bond_order": 0.06, "charge": -0.73, "hydrogen_bonds_accepted": 1, "angle_from_the_leaving_atom": 173}], "other_changing_bonds": [{"atoms": "O1–H17", "length_ang": 1.458, "bond_order": 0.22}, {"atoms": "O8–H17", "length_ang": 1.048, "bond_order": 0.61}]}, {"point": "intermediate 2", "what": "an adduct", "molecules": "GeSiH₇O₃F₃ + 2 H₂O", "free_energy_at_25_C_kJ_per_mol": {"ωB97M-V": -32.0, "PBE0-D3(BJ)": -19.4, "r²SCAN-D4": -38.1, "LC-ωPBE-D3(BJ)": -24.5, "ωB97M-V in C-PCM": -27.6}, "energy_without_thermal_terms_by_ωB97M-V_kJ_per_mol": -103.5, "centre": "Ge2", "centre's_charge": 1.83, "centre's_neighbours": [{"atoms": "Ge2–O5", "group": "O(Si), which leaves", "length_ang": 1.81, "bond_order": 0.64, "charge": -1.0, "hydrogen_bonds_accepted": 0}, {"atoms": "Ge2–O1", "group": "OH₂", "length_ang": 2.023, "bond_order": 0.38, "charge": -0.68, "hydrogen_bonds_accepted": 0, "angle_from_the_leaving_atom": 88}, {"atoms": "Ge2–F3", "group": "F", "length_ang": 1.806, "bond_order": 0.55, "charge": -0.62, "hydrogen_bonds_accepted": 0, "angle_from_the_leaving_atom": 96}, {"atoms": "Ge2–F4", "group": "F", "length_ang": 1.812, "bond_order": 0.54, "charge": -0.61, "hydrogen_bonds_accepted": 0, "angle_from_the_leaving_atom": 95}, {"atoms": "Ge2–F7", "group": "F", "length_ang": 1.815, "bond_order": 0.54, "charge": -0.62, "hydrogen_bonds_accepted": 0, "angle_from_the_leaving_atom": 169}, {"atoms": "Ge2–O9", "group": "OH₂", "length_ang": 1.979, "bond_order": 0.42, "charge": -0.69, "hydrogen_bonds_accepted": 0, "angle_from_the_leaving_atom": 87}]}, {"point": "saddle 3", "what": "Between the two ends of its descents, H16 moves from O8 to O5 and H21 moves from O10 to O8.", "unstable_mode_per_cm": "522i", "that_mode_mostly_changes": ["O8–H16", "O5–H16"], "free_energy_at_25_C_kJ_per_mol": {"ωB97M-V": -9.1, "PBE0-D3(BJ)": 0.5, "r²SCAN-D4": -20.8, "LC-ωPBE-D3(BJ)": -2.3, "ωB97M-V in C-PCM": -5.5}, "energy_without_thermal_terms_by_ωB97M-V_kJ_per_mol": -73.1, "centre": "Ge2", "centre's_charge": 1.82, "centre's_neighbours": [{"atoms": "Ge2–O5", "group": "OH(Si), which leaves", "length_ang": 1.935, "bond_order": 0.47, "charge": -0.88, "hydrogen_bonds_accepted": 0}, {"atoms": "Ge2–O1", "group": "OH₂", "length_ang": 2.054, "bond_order": 0.36, "charge": -0.68, "hydrogen_bonds_accepted": 0, "angle_from_the_leaving_atom": 88}, {"atoms": "Ge2–F3", "group": "F", "length_ang": 1.81, "bond_order": 0.54, "charge": -0.62, "hydrogen_bonds_accepted": 0, "angle_from_the_leaving_atom": 92}, {"atoms": "Ge2–F4", "group": "F", "length_ang": 1.826, "bond_order": 0.52, "charge": -0.61, "hydrogen_bonds_accepted": 0, "angle_from_the_leaving_atom": 86}, {"atoms": "Ge2–F7", "group": "F", "length_ang": 1.816, "bond_order": 0.54, "charge": -0.62, "hydrogen_bonds_accepted": 0, "angle_from_the_leaving_atom": 174}, {"atoms": "Ge2–O10", "group": "OH", "length_ang": 1.832, "bond_order": 0.65, "charge": -0.88, "hydrogen_bonds_accepted": 1, "angle_from_the_leaving_atom": 89}], "other_changing_bonds": [{"atoms": "O5–H16", "length_ang": 1.194, "bond_order": 0.43}, {"atoms": "O8–H16", "length_ang": 1.225, "bond_order": 0.4}], "other_imaginary_modes_counted_as_real_per_cm": ["38i"]}, {"point": "intermediate 3", "what": "an adduct", "molecules": "GeSiH₇O₃F₃ + 2 H₂O", "free_energy_at_25_C_kJ_per_mol": {"ωB97M-V": -15.4, "PBE0-D3(BJ)": -1.5, "r²SCAN-D4": -19.8, "LC-ωPBE-D3(BJ)": -7.2, "ωB97M-V in C-PCM": -13.0}, "energy_without_thermal_terms_by_ωB97M-V_kJ_per_mol": -85.1, "centre": "Ge2", "centre's_charge": 1.83, "centre's_neighbours": [{"atoms": "Ge2–O5", "group": "OH(Si), which leaves", "length_ang": 2.023, "bond_order": 0.37, "charge": -0.82, "hydrogen_bonds_accepted": 0}, {"atoms": "Ge2–O1", "group": "OH", "length_ang": 1.822, "bond_order": 0.66, "charge": -0.89, "hydrogen_bonds_accepted": 0, "angle_from_the_leaving_atom": 86}, {"atoms": "Ge2–F3", "group": "F", "length_ang": 1.805, "bond_order": 0.55, "charge": -0.61, "hydrogen_bonds_accepted": 0, "angle_from_the_leaving_atom": 85}, {"atoms": "Ge2–F4", "group": "F", "length_ang": 1.809, "bond_order": 0.55, "charge": -0.62, "hydrogen_bonds_accepted": 0, "angle_from_the_leaving_atom": 176}, {"atoms": "Ge2–F7", "group": "F", "length_ang": 1.812, "bond_order": 0.54, "charge": -0.62, "hydrogen_bonds_accepted": 0, "angle_from_the_leaving_atom": 89}, {"atoms": "Ge2–O8", "group": "OH₂", "length_ang": 1.993, "bond_order": 0.41, "charge": -0.69, "hydrogen_bonds_accepted": 0, "angle_from_the_leaving_atom": 87}]}, {"point": "saddle 4", "what": "Between the two ends of its descents, Ge2–O5 breaks.", "unstable_mode_per_cm": "52i", "that_mode_mostly_changes": ["Ge2–O5"], "free_energy_at_25_C_kJ_per_mol": {"ωB97M-V": 6.9, "PBE0-D3(BJ)": 17.6, "r²SCAN-D4": 3.0, "LC-ωPBE-D3(BJ)": 14.9, "ωB97M-V in C-PCM": 11.1}, "energy_without_thermal_terms_by_ωB97M-V_kJ_per_mol": -57.8, "centre": "Ge2", "centre's_charge": 1.87, "centre's_neighbours": [{"atoms": "Ge2–O5", "group": "OH(Si), which leaves", "length_ang": 3.034, "bond_order": 0.05, "charge": -0.91, "hydrogen_bonds_accepted": 0}, {"atoms": "Ge2–O1", "group": "OH", "length_ang": 1.781, "bond_order": 0.77, "charge": -0.87, "hydrogen_bonds_accepted": 0, "angle_from_the_leaving_atom": 74}, {"atoms": "Ge2–F3", "group": "F", "length_ang": 1.767, "bond_order": 0.6, "charge": -0.59, "hydrogen_bonds_accepted": 0, "angle_from_the_leaving_atom": 167}, {"atoms": "Ge2–F4", "group": "F", "length_ang": 1.811, "bond_order": 0.56, "charge": -0.61, "hydrogen_bonds_accepted": 0, "angle_from_the_leaving_atom": 95}, {"atoms": "Ge2–F7", "group": "F", "length_ang": 1.775, "bond_order": 0.6, "charge": -0.57, "hydrogen_bonds_accepted": 0, "angle_from_the_leaving_atom": 69}, {"atoms": "Ge2–O9", "group": "OH₂", "length_ang": 1.943, "bond_order": 0.47, "charge": -0.69, "hydrogen_bonds_accepted": 0, "angle_from_the_leaving_atom": 78}]}, {"point": "the products' complex", "molecules": "GeH₂O₂F₃⁻ + SiH₄O + H₃O⁺ + H₂O", "free_energy_at_25_C_kJ_per_mol": {"ωB97M-V": -5.5, "PBE0-D3(BJ)": -5.4, "r²SCAN-D4": -17.4, "LC-ωPBE-D3(BJ)": -1.5, "ωB97M-V in C-PCM": 3.8}, "energy_without_thermal_terms_by_ωB97M-V_kJ_per_mol": -73.9, "centre": "Ge2", "centre's_charge": 1.87, "centre's_neighbours": [{"atoms": "Ge2–O5", "group": "OH(Si), which leaves", "length_ang": 3.724, "bond_order": 0, "charge": -0.88, "hydrogen_bonds_accepted": 1}, {"atoms": "Ge2–O1", "group": "OH", "length_ang": 1.806, "bond_order": 0.69, "charge": -0.82, "hydrogen_bonds_accepted": 1}, {"atoms": "Ge2–F3", "group": "F", "length_ang": 1.775, "bond_order": 0.61, "charge": -0.58, "hydrogen_bonds_accepted": 0}, {"atoms": "Ge2–F4", "group": "F", "length_ang": 1.832, "bond_order": 0.52, "charge": -0.63, "hydrogen_bonds_accepted": 0}, {"atoms": "Ge2–F7", "group": "F", "length_ang": 1.839, "bond_order": 0.5, "charge": -0.6, "hydrogen_bonds_accepted": 1}, {"atoms": "Ge2–O9", "group": "OH", "length_ang": 1.799, "bond_order": 0.71, "charge": -0.83, "hydrogen_bonds_accepted": 1}]}], "barrier": {"at_25_C_kJ_per_mol": {"ωB97M-V": 38.9, "PBE0-D3(BJ)": 37.0, "r²SCAN-D4": 41.0, "LC-ωPBE-D3(BJ)": 39.4, "ωB97M-V in C-PCM": 38.7}, "range_over_the_methods_kJ_per_mol": 4.0, "that_range_as_percent_of_ωB97M-V's_barrier": 10, "by_ωB97M-V_it_runs": "from intermediate 2 to saddle 4", "its_parts_by_ωB97M-V_kJ_per_mol": {"energy_in_a_vacuum": -6.5, "the_continuum": 52.2, "zero_point_energy": -4.1, "thermal_enthalpy": 0.9, "minus_T_times_entropy": -3.6}, "the_same_rise_by_the_structures'_B3LYP-D4_kJ_per_mol": 41.7}, "rates": [{"celsius": 25, "barrier_by_ωB97M-V_kJ_per_mol": 38.9, "log10_of_the_rate_per_second_with_1_mol_per_L_of_etchant": {"ωB97M-V": 6.0, "PBE0-D3(BJ)": 6.3, "r²SCAN-D4": 5.6, "LC-ωPBE-D3(BJ)": 5.9, "ωB97M-V in C-PCM": 6.0}}, {"celsius": 80, "barrier_by_ωB97M-V_kJ_per_mol": 38.5, "log10_of_the_rate_per_second_with_1_mol_per_L_of_etchant": {"ωB97M-V": 7.2, "PBE0-D3(BJ)": 7.5, "r²SCAN-D4": 6.9, "LC-ωPBE-D3(BJ)": 7.1, "ωB97M-V in C-PCM": 7.2}}], "no_reactants'_complex": "By ωB97M-V at 25 °C, the lowest that was found lies above both the separate reactants and a saddle or held point that leads on from it, so it's left out, and the path starts from the separate reactants.", "another_path": {"mechanism": "associative: the centre takes a new group, and the bond breaks afterwards", "points": ["saddle 1", "intermediate 1", "saddle 2", "intermediate 2", "saddle 3", "intermediate 3", {"point": "saddle 5", "what": "Between the two ends of its descents, H17 moves from O9 to O8.", "unstable_mode_per_cm": "330i", "that_mode_mostly_changes": ["O9–H17", "O8–H17"], "free_energy_at_25_C_kJ_per_mol": {"ωB97M-V": 5.6, "PBE0-D3(BJ)": 14.4, "r²SCAN-D4": -6.7, "LC-ωPBE-D3(BJ)": 10.8, "ωB97M-V in C-PCM": 15.5}, "energy_without_thermal_terms_by_ωB97M-V_kJ_per_mol": -60.8, "note": "By ωB97M-V, with the thermal terms, it lies under a neighbouring minimum, and so is no barrier from that side.", "centre": "Ge2", "centre's_charge": 1.82, "centre's_neighbours": [{"atoms": "Ge2–O5", "group": "OH(Si), which leaves", "length_ang": 2.109, "bond_order": 0.31, "charge": -0.81, "hydrogen_bonds_accepted": 0}, {"atoms": "Ge2–O1", "group": "OH", "length_ang": 1.839, "bond_order": 0.64, "charge": -0.86, "hydrogen_bonds_accepted": 1, "angle_from_the_leaving_atom": 88}, {"atoms": "Ge2–F3", "group": "F", "length_ang": 1.821, "bond_order": 0.53, "charge": -0.62, "hydrogen_bonds_accepted": 0, "angle_from_the_leaving_atom": 85}, {"atoms": "Ge2–F4", "group": "F", "length_ang": 1.808, "bond_order": 0.55, "charge": -0.62, "hydrogen_bonds_accepted": 0, "angle_from_the_leaving_atom": 174}, {"atoms": "Ge2–F7", "group": "F", "length_ang": 1.827, "bond_order": 0.52, "charge": -0.61, "hydrogen_bonds_accepted": 0, "angle_from_the_leaving_atom": 82}, {"atoms": "Ge2–O9", "group": "OH", "length_ang": 1.887, "bond_order": 0.54, "charge": -0.77, "hydrogen_bonds_accepted": 1, "angle_from_the_leaving_atom": 88}], "other_changing_bonds": [{"atoms": "O8–H17", "length_ang": 1.155, "bond_order": 0.47}, {"atoms": "O9–H17", "length_ang": 1.268, "bond_order": 0.36}]}, {"point": "intermediate 4", "what": "an adduct", "molecules": "GeSiH₆O₃F₃⁻ + H₃O⁺ + H₂O", "free_energy_at_25_C_kJ_per_mol": {"ωB97M-V": 10.1, "PBE0-D3(BJ)": 18.1, "r²SCAN-D4": -2.2, "LC-ωPBE-D3(BJ)": 14.6, "ωB97M-V in C-PCM": 22.5}, "energy_without_thermal_terms_by_ωB97M-V_kJ_per_mol": -59.6, "centre": "Ge2", "centre's_charge": 1.81, "centre's_neighbours": [{"atoms": "Ge2–O5", "group": "OH(Si), which leaves", "length_ang": 2.119, "bond_order": 0.3, "charge": -0.81, "hydrogen_bonds_accepted": 0}, {"atoms": "Ge2–O1", "group": "OH", "length_ang": 1.843, "bond_order": 0.63, "charge": -0.86, "hydrogen_bonds_accepted": 1, "angle_from_the_leaving_atom": 89}, {"atoms": "Ge2–F3", "group": "F", "length_ang": 1.826, "bond_order": 0.53, "charge": -0.62, "hydrogen_bonds_accepted": 0, "angle_from_the_leaving_atom": 85}, {"atoms": "Ge2–F4", "group": "F", "length_ang": 1.811, "bond_order": 0.54, "charge": -0.62, "hydrogen_bonds_accepted": 0, "angle_from_the_leaving_atom": 174}, {"atoms": "Ge2–F7", "group": "F", "length_ang": 1.832, "bond_order": 0.51, "charge": -0.61, "hydrogen_bonds_accepted": 0, "angle_from_the_leaving_atom": 81}, {"atoms": "Ge2–O9", "group": "OH", "length_ang": 1.867, "bond_order": 0.58, "charge": -0.81, "hydrogen_bonds_accepted": 1, "angle_from_the_leaving_atom": 88}]}, {"point": "saddle 6", "what": "Between the two ends of its descents, Ge2–O5 breaks.", "unstable_mode_per_cm": "57i", "that_mode_mostly_changes": ["Ge2–O5"], "free_energy_at_25_C_kJ_per_mol": {"ωB97M-V": 17.6, "PBE0-D3(BJ)": 24.3, "r²SCAN-D4": 7.2, "LC-ωPBE-D3(BJ)": 23.1, "ωB97M-V in C-PCM": 25.3}, "energy_without_thermal_terms_by_ωB97M-V_kJ_per_mol": -45.9, "centre": "Ge2", "centre's_charge": 1.85, "centre's_neighbours": [{"atoms": "Ge2–O5", "group": "OH(Si), which leaves", "length_ang": 3.04, "bond_order": 0.04, "charge": -0.9, "hydrogen_bonds_accepted": 0}, {"atoms": "Ge2–O1", "group": "OH", "length_ang": 1.801, "bond_order": 0.7, "charge": -0.84, "hydrogen_bonds_accepted": 1, "angle_from_the_leaving_atom": 176}, {"atoms": "Ge2–F3", "group": "F", "length_ang": 1.813, "bond_order": 0.53, "charge": -0.63, "hydrogen_bonds_accepted": 0, "angle_from_the_leaving_atom": 87}, {"atoms": "Ge2–F4", "group": "F", "length_ang": 1.829, "bond_order": 0.53, "charge": -0.63, "hydrogen_bonds_accepted": 0, "angle_from_the_leaving_atom": 84}, {"atoms": "Ge2–F7", "group": "F", "length_ang": 1.785, "bond_order": 0.59, "charge": -0.57, "hydrogen_bonds_accepted": 0, "angle_from_the_leaving_atom": 67}, {"atoms": "Ge2–O9", "group": "OH", "length_ang": 1.826, "bond_order": 0.66, "charge": -0.81, "hydrogen_bonds_accepted": 1, "angle_from_the_leaving_atom": 70}]}, "the products' complex"], "barrier_at_25_C_kJ_per_mol": {"ωB97M-V": 49.6, "PBE0-D3(BJ)": 43.7, "r²SCAN-D4": 45.3, "LC-ωPBE-D3(BJ)": 47.6, "ωB97M-V in C-PCM": 52.9}}, "net_reaction": {"about": "That bond's reaction with the neutral reagent, between separate molecules in the continuum with no explicit water, each at 1 mol/L but for water, which is pure. Against eight measured equilibria, ωB97M-V's net reactions are 28 kJ/mol (109%) too favourable for the four in which HF replaces a borate's OH, and 6 (47%) off on average for the rest. Against the NBS tables (Wagman et al., J. Phys. Chem. Ref. Data 11, Suppl. 2, 1982), ωB97M-V in SMD hydrates a lone HF 14 kJ/mol (43%) too weakly, and a water 4 kJ/mol (16%) too strongly, which by itself makes the side with HF too high.", "smiles": "F + [OH][Ge]([F])([F])[O][SiH3] >> O[SiH3] + [OH][Ge]([F])([F])[F]", "free_energy_at_25_C_kJ_per_mol": {"ωB97M-V": -11.1, "PBE0-D3(BJ)": -10.2, "r²SCAN-D4": -15.3, "LC-ωPBE-D3(BJ)": -8.7, "CCSD(T)": -6.9, "ωB97M-V in C-PCM": -4.9}, "energy_without_thermal_terms_by_ωB97M-V_kJ_per_mol": -5.5}, "starts_in_the_search": 9090, "doubts": ["Some of these results are doubtful; see the notes after them."], "series": ["Ge–OSiH₃, with OH or F on the centre, in which what changes is the number of F groups on the centre", "Ge(OH)F₂–OSiH₃ with each etchant"], "structures_ang": {"the separate cluster": ["O -0.495 -1.999 0.074", "Ge -1.225 -0.424 0.258", "F -2.601 -0.207 -0.789", "F -1.912 -0.199 1.846", "O -0.098 0.848 -0.045", "Si 1.522 1.114 -0.334", "H -1.110 -2.737 0.234", "H 1.848 0.696 -1.716", "H 2.334 0.344 0.635", "H 1.737 2.566 -0.162"], "saddle 1": ["O 0.318 -1.675 1.576", "Ge -1.063 -1.536 0.523", "F -1.104 -3.120 -0.267", "F -2.596 -1.675 1.351", "O -1.075 -0.502 -0.894", "Si -1.915 0.872 -1.348", "F -1.337 0.636 1.582", "O 0.675 1.877 1.579", "O 2.261 -0.038 0.683", "O 1.634 -0.430 -1.907", "H 1.075 -1.084 1.307", "H -2.033 0.788 -2.821", "H -1.149 2.082 -0.979", "H -3.256 0.885 -0.725", "H -0.428 1.222 1.582", "H 1.368 1.248 1.223", "H 0.616 2.608 0.942", "H 2.180 -0.180 -0.298", "H 3.198 -0.139 0.912", "H 1.947 -1.261 -2.297", "H 0.685 -0.578 -1.723"], "intermediate 1": ["O 0.887 0.510 1.673", "Ge -0.617 -0.432 1.362", "F -1.381 1.080 0.659", "F -1.928 -0.469 2.557", "O -0.852 -1.299 -0.188", "Si -0.953 -2.939 -0.468", "F 0.094 -1.924 2.157", "O 1.669 1.771 -0.474", "O -0.355 3.337 -0.469", "O 0.743 0.045 -2.108", "H 1.551 -0.043 2.118", "H -1.901 -3.573 0.477", "H 0.377 -3.583 -0.360", "H -1.453 -3.077 -1.856", "H -0.894 2.663 -0.001", "H 1.490 1.300 0.406", "H 1.375 1.082 -1.187", "H -0.316 4.101 0.128", "H 0.953 2.507 -0.507", "H 1.386 -0.619 -2.405", "H 0.126 -0.439 -1.513"], "saddle 2": ["O -0.124 0.914 1.079", "Ge 0.852 0.891 -0.463", "F -0.365 -0.298 -1.110", "F 2.111 -0.018 -1.358", "O 0.395 2.262 -1.502", "Si -0.836 2.471 -2.580", "F 2.192 1.749 0.414", "O -1.784 -0.821 1.796", "O 1.797 -1.532 0.977", "O -0.466 -2.909 1.464", "H 0.352 1.354 1.802", "H -0.737 3.863 -3.079", "H -0.717 1.533 -3.724", "H -2.156 2.274 -1.931", "H 2.396 -1.451 1.736", "H -1.290 -1.748 1.636", "H -1.113 -0.076 1.491", "H 0.419 -2.516 1.237", "H 2.372 -1.738 0.223", "H -2.560 -0.782 1.209", "H -0.738 -3.421 0.685"], "intermediate 2": ["O -0.572 -0.146 -1.569", "Ge 0.697 -1.429 -0.654", "F 1.752 -2.684 0.102", "F 1.926 -1.025 -1.923", "O 1.170 -0.079 0.455", "Si 2.336 1.069 0.326", "F -0.089 -2.659 -1.731", "O -1.872 0.059 1.859", "O -0.727 -1.874 0.647", "O -1.507 1.892 -0.162", "H -2.309 2.301 -0.526", "H 3.694 0.475 0.225", "H 2.116 1.949 -0.851", "H 2.267 1.897 1.556", "H -1.182 -1.094 1.145", "H -1.756 0.823 1.247", "H -1.393 0.298 2.669", "H -1.424 -2.443 0.278", "H -1.326 -0.577 -2.005", "H -0.873 2.620 -0.054", "H -0.928 0.627 -1.033"], "saddle 3": ["O 1.559 -0.347 0.719", "Ge 0.739 -1.171 -0.975", "F -0.011 -2.017 -2.388", "F 0.354 -2.576 0.125", "O -0.966 -0.434 -0.435", "Si -2.171 -1.208 0.437", "F 2.385 -1.868 -1.297", "O -0.767 1.943 -0.747", "O 0.602 2.021 1.573", "O 1.085 0.399 -1.854", "H 1.520 -0.956 1.475", "H -2.563 -2.461 -0.240", "H -1.736 -1.475 1.825", "H -3.307 -0.257 0.449", "H 1.187 0.526 1.036", "H -0.984 0.752 -0.562", "H -0.350 2.203 0.115", "H 1.290 2.687 1.733", "H 0.092 1.971 2.399", "H 2.030 0.482 -2.048", "H 0.011 1.785 -1.341"], "intermediate 3": ["O -0.145 2.218 1.301", "Ge 1.082 0.904 1.010", "F 1.991 -0.599 0.592", "F 1.996 1.106 2.558", "O 0.055 0.533 -0.694", "Si -1.260 1.442 -1.263", "F 2.237 1.935 0.069", "O -0.183 -0.330 1.932", "O -0.879 -2.422 0.614", "O 0.446 -1.810 -1.763", "H 0.270 3.091 1.225", "H -2.403 1.336 -0.336", "H -0.837 2.839 -1.471", "H -1.596 0.804 -2.556", "H 0.256 -0.349 -1.149", "H -0.994 0.117 2.229", "H -0.465 -1.172 1.416", "H -0.410 -2.367 -0.249", "H -0.564 -3.240 1.030", "H 0.029 -1.969 -2.626", "H 1.376 -2.070 -1.867"], "saddle 4": ["O -1.379 -1.689 1.432", "Ge -1.540 -1.193 -0.272", "F -1.801 -2.562 -1.358", "F -3.296 -0.788 -0.092", "O -0.531 1.253 1.214", "Si -0.161 2.549 0.251", "F -1.364 0.191 -1.369", "O 1.568 -0.472 1.775", "O 0.385 -1.429 -0.388", "O 1.669 -0.383 -2.386", "H -2.232 -1.598 1.887", "H 0.778 2.179 -0.838", "H -1.436 3.047 -0.309", "H 0.473 3.628 1.054", "H 0.884 -1.125 0.429", "H 1.562 -1.043 2.561", "H 2.484 -0.162 1.681", "H 0.219 0.718 1.558", "H 0.847 -1.016 -1.195", "H 1.527 0.578 -2.385", "H 1.344 -0.682 -3.251"], "the products' complex": ["O -1.825 0.331 -1.610", "Ge -0.527 -0.823 -2.100", "F -0.967 -2.268 -3.032", "F -0.235 0.074 -3.671", "O 1.270 0.998 0.605", "Si 2.300 0.666 1.874", "F -0.841 -1.786 -0.566", "O -1.796 -0.973 1.838", "O 1.174 -0.585 -1.565", "O -1.301 1.278 0.758", "H 1.303 0.408 -0.199", "H 1.996 1.671 2.915", "H 3.710 0.782 1.431", "H 2.061 -0.702 2.396", "H -1.542 0.441 1.315", "H -1.204 -1.204 2.572", "H -1.442 -1.447 1.054", "H -0.282 1.271 0.737", "H 1.688 -0.154 -2.268", "H -1.574 1.018 -0.186", "H -1.964 1.004 -2.298"], "saddle 5": ["O -0.349 -0.161 1.665", "Ge 1.169 -0.832 0.874", "F 2.593 -1.411 -0.103", "F 2.095 -1.045 2.413", "O 0.165 -0.765 -0.980", "Si -1.010 -1.862 -1.535", "F 0.496 -2.531 0.876", "O 0.252 2.529 -0.530", "O 1.730 0.939 0.545", "O -1.929 1.386 0.155", "H -1.438 0.765 0.763", "H -0.353 -3.139 -1.871", "H -1.584 -1.230 -2.742", "H -2.031 -2.031 -0.486", "H 2.589 0.945 0.093", "H 0.352 3.409 -0.129", "H 0.975 1.792 -0.012", "H 0.333 0.036 -1.504", "H -0.849 -0.884 2.074", "H -0.686 2.187 -0.291", "H -2.520 1.901 0.726"], "intermediate 4": ["O -0.386 -0.803 1.568", "Ge 1.271 -0.813 0.761", "F 2.819 -0.732 -0.204", "F 2.169 -1.417 2.214", "O 0.327 -0.277 -1.058", "Si -0.456 -1.339 -2.131", "F 0.980 -2.490 0.086", "O -0.377 2.611 0.651", "O 1.436 1.009 1.135", "O -2.234 0.936 0.788", "H -1.610 0.194 1.043", "H 0.556 -2.212 -2.753", "H -1.090 -0.461 -3.140", "H -1.476 -2.111 -1.397", "H 2.292 1.339 0.817", "H -0.265 2.985 -0.241", "H -1.225 1.989 0.638", "H 0.175 0.678 -1.162", "H -0.735 -1.706 1.609", "H 0.447 1.938 0.842", "H -2.616 0.683 -0.067"], "saddle 6": ["O -1.902 -0.872 1.059", "Ge -0.181 -0.676 0.566", "F -0.609 -0.561 -1.193", "F 0.514 -0.779 2.254", "O 2.730 -0.537 -0.300", "Si 3.233 -1.860 -1.172", "F 0.522 -2.285 0.243", "O -1.486 2.636 -0.329", "O 0.346 1.070 0.471", "O -3.424 1.162 0.149", "H -3.888 0.885 -0.658", "H 4.540 -1.572 -1.819", "H 2.261 -2.228 -2.230", "H 3.390 -2.963 -0.202", "H 0.753 1.347 1.308", "H -1.533 3.434 0.228", "H -0.692 2.059 0.006", "H 2.729 0.330 -0.735", "H -1.985 -0.988 2.019", "H -2.364 2.046 -0.150", "H -2.954 0.351 0.487"]}, "notes_on_the_results": {"doubts": ["Another path's highest level is nearly as low, and its barrier differs by over 10 kJ/mol. Which of the two is taken is uncertain."]}, "run_times": ["search by a learned potential (OrbMol-v2) plus a model of solvation, 2 runs (11 to 21 atoms): 238 to 1,383 s each on 16 vCPUs (AMD EPYC, Intel Xeon).", "convergence of saddles, with the descents to their ends, by B3LYP-D4 in C-PCM water, in PySCF, 6 runs (21 atoms): 428 to 635 s each on 8 vCPUs (AMD EPYC, Intel Xeon).", "relaxation of the lowest candidates by B3LYP-D4 in C-PCM water, in PySCF, 6 runs (21 atoms): 253 to 474 s each on 8 vCPUs (AMD EPYC, Intel Xeon).", "vibrations by B3LYP-D4 in C-PCM water, in PySCF, 12 runs (21 atoms): 379 to 642 s each on 16 vCPUs (AMD EPYC).", "search by a learned potential (OrbMol-v2) plus a model of solvation, 4 runs (2 to 10 atoms): 11 to 204 s each on 4 vCPUs (AMD EPYC).", "relaxation of the lowest candidates by B3LYP-D4 in C-PCM water, in PySCF, 5 runs (2 to 11 atoms): 12 to 192 s each on 4 vCPUs (AMD EPYC).", "vibrations by B3LYP-D4 in C-PCM water, in PySCF, 5 runs (2 to 11 atoms): 7 to 223 s each on 4 vCPUs (AMD EPYC).", "def2-TZVPD single points in PySCF, in four functionals in SMD water, and in ωB97M-V also in C-PCM and a vacuum, 17 runs (2 to 21 atoms): 11 to 776 s each on 4 vCPUs (AMD EPYC, Intel Xeon)."]}